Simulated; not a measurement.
{"formula": "Zr4Al3C6", "space_group": "P6_3/mmc", "property": "vacancy", "of": {"defect": "C vacancy", "site": ["C", "2a", 0, 0, 0], "charge": 0}, "method": {"name": "r²SCAN supercell, relaxed in a fixed cell", "program": "dft", "known_error": "In 25 pure metals the vacancy's energy was 0.3 eV from the measured one on average and up to 1.1 eV off; no alloy or metallic compound was checked, and of magnetic compounds only two oxides, whose O vacancies were 0.3 and 0.9 eV too high."}, "notes": ["It is in a supercell of 182 atoms that repeats every 8.9 Å.", "In the compound the chemical potential of C is at most its element's, and wherever it is lower, the vacancy costs less by as much.", "An element's sites are numbered in the order in which the structure lists them."], "values": {"formation_energy_with_its_atom_put_in_its_element_eV": 1.61, "the_same_with_no_atom_moved_eV": 2.31, "element_as": "graphite (space group P6_3/mmc)", "change_of_net_moment_muB": 0.0}, "structure": {"cell": {"a": 3.348, "c": 33.048}, "sites": [["Zr", "4e", 0, 0, 0.1206], ["Zr", "4f", "1/3", "2/3", 0.0401], ["Al", "2c", "1/3", "2/3", 0.25], ["Al", "4f", "1/3", "2/3", 0.6893], ["C", "2a", 0, 0, 0], ["C", "2d", "1/3", "2/3", 0.75], ["C", "4f", "1/3", "2/3", 0.1684], ["C", "4f", "1/3", "2/3", 0.5832]], "relaxed_in": "r²SCAN", "starting_structure": "a calculated one from the Materials Project"}, "ground_state": {"method": "r²SCAN", "program": "dft", "energy_above_hull_meV_per_atom": 0, "magnetic_order": "none"}, "notes_on_the_results": {"notes": ["Of the sites that DFT relaxed, the cheapest is C1.", "Relaxing moves the nearest atoms: 6 Zr by 0.10 Å outwards.", "The vacancy is set against the supercell relaxed without it, which lies 0.02 eV under the undistorted crystal. A learned potential (PET-OMat) gave DFT its first guesses, and found no other low minimum by pushing the atoms around this vacancy. Also relaxed: C4, 0.35 eV higher (its largest move is Al's 0.18 Å); C3, 0.56 eV higher (its largest move is Al's 0.24 Å); C2, 1.62 eV higher (its largest move is Al's 0.11 Å). That comparison is only on the relaxation's coarser k-points."]}, "run_times": {"this_property": ["Choice of a supercell: 2 s on 16 vCPUs (AMD EPYC).", "The learned potential PET-OMat, relaxations of a supercell with a vacancy (181 atoms, 4 defect positions): 2.4 min on 16 vCPUs (Intel Xeon).", "r²SCAN relaxation in a fixed cell, 5 runs (9 k-points): from 1.8 min (182 atoms, 4 steps) to 5.0 min (181 atoms, 7 steps) on 16 vCPUs (Intel Xeon), summing to 16 min.", "r²SCAN single point, 10 runs: from 66 s (181 atoms, 9 k-points, spin-polarised) to 11 min (181 atoms, 98 k-points) on 16 vCPUs, summing to 32 min.", "r²SCAN single point, 4 runs: from 52 s (181 atoms, 9 k-points) to 90 s (26 atoms, 686 k-points) on 16 vCPUs (AMD EPYC), summing to 4.5 min.", "r²SCAN single point (26 atoms, 63 k-points): 32 s on 4 vCPUs (Intel Xeon 6975P-C).", "r²SCAN single point (181 atoms, 9 k-points): 3 s on one H100 GPU.", "Together these used 15 vCPU-hours and 3 s of an H100.", "Its runs, timed or not, include those on the perfect crystal, but not any shared ones behind its element's energy."]}}